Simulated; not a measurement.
{"formula": "NaH", "space_group": "Fm-3m", "property": "relaxed structure and ground state", "method": {"name": "BLYP", "program": "dft", "in_general": "The crystal is relaxed with density functional theory in a plane-wave PAW code, using BLYP, a GGA functional, with spin. DFT starts from a learned potential's guess (PET-MAD or PET-OMat) where that lies near the starting structure, and from the starting structure too where the guess goes far. A few collinear magnetic orders are tried wherever a moment survives, and the relaxation keeps the starting symmetry unless such an order lowers it. All this is at 0 K, for perfectly ordered crystals, without zero-point energy, spin–orbit coupling, a Hubbard U or long-range dispersion forces."}, "structure": {"cell": {"a": 4.846}, "sites": [["Na", "4a", 0, 0, 0], ["H", "4b", 0.5, 0.5, 0.5]], "relaxed_in": "BLYP", "starting_structure": "a measured one from the Crystallography Open Database", "before_relaxation": {"space_group": "Fm-3m", "cell": {"a": 4.88}, "sites": [["Na", "4a", 0, 0, 0], ["H", "4b", 0.5, 0.5, 0.5]]}}, "values": {"volume_Å3_per_atom": 14.23, "density_g_per_cm3": 1.4, "formation_energy_eV_per_atom": -0.268, "band_gap_eV": 4.03, "least_direct_gap_eV": 4.82, "magnetic_order": "none"}, "measured": ["Measured at an unlisted temperature: a = 4.880 Å (Wyckoff, Crystal Structures, volume 1, 1963; COD 9008680). The relaxed volume is 2.1% smaller."], "notes_on_the_results": {"notes": ["Relaxed NaH: space group Fm-3m, 2 atoms in the primitive cell, 14.23 Å³ per atom, 1.40 g/cm³", "Neighbours: Na has 6 H at 2.42 Å [NaH₆ octahedron]. H has 6 Na at 2.42 Å. The shortest Na–Na distance is 3.43 Å.", "Formation energy: −0.268 eV per atom, from bcc Na (space group Im-3m) and H₂ molecules.", "Magnetism: no moments survive from a start with parallel spins.", "Band gap (BLYP): 4.03 eV, indirect, from W to L. The least direct gap is 4.82 eV, at L."]}, "run_times": {"this_calculation": ["BLYP single point (2 atoms, 7×7×7 k-mesh, spin-polarised): 1 s on 4 vCPUs (Intel Xeon).", "BLYP relaxation, 3 runs (2 atoms): from 1 s (7×7×7 k-mesh, 4 steps) to 1 s (11×11×11 k-mesh, 2 steps) on 4 vCPUs (Intel Xeon), summing to 3 s.", "BLYP single point with band energies, 2 runs (2 atoms, 7×7×7 k-mesh): 1 s (bands at 74 k-points) and 1 s (bands at 6 k-points) on 4 vCPUs (Intel Xeon).", "Together these used 24 vCPU-seconds."]}}